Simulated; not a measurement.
{"formula": "C5H10N10O2", "space_group": "P-1", "property": "band gap", "method": {"name": "HSE06, without phonons or spin–orbit coupling, but for the values that name the coupling", "program": "dft", "known_error": "In our tests on crystals of molecules or rare-gas atoms, HSE06's gap was 2 to 4.6 eV narrower than our G₀W₀'s and 3.8 narrower than one measured band gap, though 0.3 above one edge of absorption."}, "notes": ["Coordinates of k are in the reciprocal axes of the conventional cell."], "structure": {"cell": {"a": 7.091, "b": 7.836, "c": 10.076, "alpha": 103.68, "beta": 93.58, "gamma": 98.11}, "sites": [["C", "2i", 0.0188, 0.3579, 0.2263], ["C", "2i", 0.0882, 0.8123, 0.3948], ["C", "2i", 0.2289, 0.3392, 0.2351], ["C", "2i", 0.3097, 0.8155, 0.8136], ["C", "2i", 0.4248, 0.9912, 0.8093], ["H", "2i", 0.0158, 0.548, 0.6836], ["H", "2i", 0.0192, 0.5984, 0.8654], ["H", "2i", 0.058, 0.9172, 0.853], ["H", "2i", 0.0847, 0.8441, 0.6875], ["H", "2i", 0.2595, 0.25, 0.1411], ["H", "2i", 0.3161, 0.4694, 0.2482], ["H", "2i", 0.3292, 0.7892, 0.9145], ["H", "2i", 0.3511, 0.7082, 0.7366], ["H", "2i", 0.3996, 0.02, 0.7092], ["H", "2i", 0.424, 0.0174, 0.1727], ["O", "2i", 0.062, 0.882, 0.0788], ["O", "2i", 0.2224, 0.7093, 0.1647], ["N", "2i", 0.0245, 0.8693, 0.2908], ["N", "2i", 0.1077, 0.8159, 0.1754], ["N", "2i", 0.1025, 0.8159, 0.7821], ["N", "2i", 0.131, 0.7731, 0.496], ["N", "2i", 0.2828, 0.2552, 0.3457], ["N", "2i", 0.3063, 0.3477, 0.4635], ["N", "2i", 0.3338, 0.4159, 0.5771], ["N", "2i", 0.3363, 0.4128, 0.8861], ["N", "2i", 0.3591, 0.2753, 0.8947], ["N", "2i", 0.3767, 0.1333, 0.9206]], "relaxed_in": "r²SCAN+rVV10", "starting_structure": "a measured one from the Crystallography Open Database"}, "values": {"band_gap_eV": 4.58, "gap_type": "indirect, but nearly direct", "valence_top_at": "zone-boundary point k = (0.5, −0.5, 0.5)", "conduction_bottom_at": "zone-boundary point k = (0.5, −0.5, 0)", "least_direct_gap_eV": 4.6, "least_direct_gap_at": "zone-boundary point k = (0.5, −0.5, 0.5)", "band_gap_with_spin_orbit_eV": 4.58}, "ground_state": {"method": "r²SCAN+rVV10", "program": "dft", "energy_above_hull_meV_per_atom": 462, "band_gap_eV": 3.55, "magnetic_order": "none"}, "notes_on_the_results": {"notes": ["Spin–orbit coupling doesn't change the gap in r²SCAN on this structure, and so is taken not to change HSE06's."]}, "run_times": {"this_property": ["HSE06 single point with band energies (54 atoms, 12 k-points, bands at 6 k-points): 19 s on 16 vCPUs (AMD EPYC).", "r²SCAN single point, 2 runs (54 atoms): 6 s (18 k-points) and 13 s (80 k-points) on 16 vCPUs (AMD EPYC).", "r²SCAN single point with band energies, 3 runs (54 atoms, 18 k-points): from 7 s (bands at 15 k-points) to 57 s (bands at 108 k-points) on 16 vCPUs, summing to 74 s.", "r²SCAN+SOC single point with band energies (54 atoms, 18 k-points, with a search for the band edges over many further k-points): 13 s on 16 vCPUs (AMD EPYC).", "Together these used 33 vCPU-minutes.", "Of these, the runs added for a study of the band edges with spin–orbit coupling (methods run: r²SCAN, r²SCAN+SOC) used 28 vCPU-minutes.", "A calculation may also rest on runs that weren't added for it."]}}